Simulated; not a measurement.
{"formula": "Ba5Au4Zn", "space_group": "P4/mmm", "property": "Mössbauer parameters", "of": {"nucleus": "197Au"}, "method": {"name": "r²SCAN", "program": "dft", "known_error": "Those of linear gold(I) were 11 to 38% too small, and those of square-planar gold(III) up to 1.9 mm/s off, most of all where the measured one is near zero."}, "notes": ["Spin–orbit coupling is left out, which can move the gradients at and beside Au. In our tests it moved some heavy elements' by next to nothing, and Bi's in Bi₂Se₃ by over half.", "The line was fitted to shifts from −1.47 to +2.45 mm/s, so one outside that range may be further off."], "caution": "Some of these results are doubtful; see the notes after them.", "values": {"sites": {"Au1": {"isomer_shift_mm_per_s": null, "quadrupole_splitting_mm_per_s": 0.13, "Vzz_1e21_V_per_m2": 1.2, "asymmetry": 0, "Vzz_axis": "along c"}, "Au2": {"isomer_shift_mm_per_s": null, "quadrupole_splitting_mm_per_s": -0.55, "Vzz_1e21_V_per_m2": -5.22, "asymmetry": 0, "Vzz_axis": "along c"}}}, "structure": {"cell": {"a": 4.002, "c": 20.051}, "sites": [["Ba", "1a", 0, 0, 0], ["Ba", "2g", 0, 0, 0.1986], ["Ba", "2g", 0, 0, 0.3962], ["Au", "2h", 0.5, 0.5, 0.0993], ["Au", "2h", 0.5, 0.5, 0.2978], ["Zn", "1d", 0.5, 0.5, 0.5]], "relaxed_in": "r²SCAN", "starting_structure": "a calculated one from the Alexandria database"}, "ground_state": {"method": "r²SCAN", "program": "dft", "energy_above_hull_meV_per_atom": 36, "magnetic_order": "none"}, "notes_on_the_results": {"notes": ["The parameters are for atoms at rest. Velocities are for the γ ray of 77.3 keV. The splitting has the sign of eQVzz, for the ground level's tabulated quadrupole moment Q of +547 mb (Stone, IAEA, INDC(NDS)-0833, 2021). A site's number counts its element's sites in the structure's order.", "At Au1 the isomer shift comes out as +7.36 mm/s.", "At Au1, a coarser mesh of k-points changes the quadrupole splitting by 0.03 mm/s.", "At Au2 the isomer shift comes out as +7.32 mm/s.", "By Löwdin's projections in the DFT code, Au1's d orbitals hold 9.72 electrons, and dxy + dx²−y² − (dxz + dyz)/2 − dz² is 0.00, with z along the axis of Vzz; Au2's d orbitals hold 9.72 electrons, and dxy + dx²−y² − (dxz + dyz)/2 − dz² is 0.00, with z along the axis of Vzz. These counts move charge from anions to cations, so they compare only between sites with like neighbours, and to about 0.03 electron. A positive imbalance makes Vzz more positive, but uneven p orbitals, which aren't counted, often outweigh it.", "The isomer shift is against a source in Pt, from the density at the nucleus by a straight line that is fitted to the measured shifts of 12 sites. It misses those by nearly a fifth of their range, so the shift isn't given as a value."]}, "run_times": {"this_property": ["r²SCAN single point with electric field gradients (10 atoms, 1,200 k-points): 1.8 min on 4 vCPUs (Intel Xeon).", "r²SCAN single point with electric field gradients on a coarser k-mesh as a check (10 atoms, 576 k-points): 26 s on 4 vCPUs (Intel Xeon).", "r²SCAN single point (10 atoms, 288 k-points): 41 s on 4 vCPUs (AMD EPYC).", "Together these used 12 vCPU-minutes."]}}